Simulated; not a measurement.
{"material": "amorphous Ti₀.₇Mg₀.₃O₁.₇ on Ge", "family": "amorphous insulators on silicon, germanium and other cubic channels", "design": {"channel": "Ge", "host": "Ti", "guest": "Mg", "share": 0.3, "nitrogen": 0}, "what": "one periodic stack of amorphous Ti₀.₇Mg₀.₃O₁.₇ and Ge(001), with two interfaces", "formula": "Mg15Ti35Ge88O101", "method": "A stack is periodic, with two abrupt interfaces on Ge(001), and has no native oxide, interlayer, hydrogen or fixed charge. The insulator has just enough extra anions to take the electrons of the faces' cut bonds. The insulator was melted and quenched between the faces by the learned potential PET-MAD, with every mass set to 25 u, under restraints that keep the channel whole, its back bonds free of anions, the anions apart and the film unpolarised. Then r²SCAN relaxed it for up to about eight steps at one k-point, with the channel's inner planes held, and lined up the two sides by the potentials at their atoms. The insulator's edges are medians over 6 cells of the glass alone, which PET-MAD quenched and r²SCAN relaxed. They are from PBE0 with 1/ε∞ of exact exchange, in one snapshot of PET-MAD's zero-point and 300 K vibrations. The channel's edges are HSE06's at r²SCAN's lattice, with the valence edge raised as spin–orbit coupling raises r²SCAN's. The code is our DFT code, but for the channel's lattice and spin–orbit shift and the glass's ε∞, which are VASP's.", "check_against_measurements": {"summary": "This method failed its check, against internal photoemission from one group on 12 channels and photoemission from seven groups on silicon. Between channels, a change in the insulator's conduction edge over the channel's valence edge was 0.68 eV off (root mean square), where 0.5 was allowed and predicting no change gives 0.70. A change of insulator was 0.69 eV off for electrons, against 0.64, and 0.87 for holes, against 0.92. Without silica, both were about twice as far off as predicting no change. Against internal photoemission, the conduction edges of insulators other than silica lay 0.5 eV too low on silicon, on average, and 0.5 eV too high on germanium. Barriers for holes were 0.7 eV too high on average, and Al₂O₃'s and HfO₂'s on silicon 0.9 to 2.3 eV too high. Nine of the alloy channels weren't compared, SiGe among them. The channel's gap, which the barrier for electrons subtracts, is unchecked, as are the density, the permittivity and the bonds.", "properties": {}}, "caveats": ["The potential feels no long-range field, and it sets where the ions near the interface end up, and so the interface's dipole. Melting eight pairs again in r²SCAN moved their mean barriers by up to 0.7 eV, and the standard errors leave that out.", "A stack has a gap if r²SCAN gives it over 0.3 eV at its one k-point. The others are averaged in, and the mean is unsound if they are the majority.", "By our own rule, a cell is partly crystallised if its cations' strongest Bragg peak is over half a perfect crystal's. Glassy ones have 0.15 to 0.4 of it, and some lie between.", "The hybrid's gaps of these glasses can miss those of real films by about 2 eV either way. Silica's is 9.9 eV against a measured 8.9 (Afanas'ev and Stesmans, 2000)."], "this_stack": {"electron_barrier_ev": 1.491, "hole_barrier_ev": 2.877, "r2scan_gap_at_one_k_point_ev": 0.879}, "mean_of_all_stacks": {"electron_barrier_ev": 1.511, "hole_barrier_ev": 2.858, "percent_with_a_gap": 100.0}, "partly_crystallised": false, "strongest_bragg_peak_of_the_cations": 0.239, "mean_atom_of_the_channel_faces": {"bonds_to_insulator_anions": 2.062, "bonds_to_insulator_cations": 0.188, "bonds_along_the_face": 0.0, "share_with_under_four_bonds": 0.0}, "largest_force_left_ev_angstrom": 0.079, "quench_ps": 13.8, "structure_from_learned_potential": {"lattice_angstrom": [[11.361, 0.0, 0.0], [0.0, 11.361, 0.0], [0.0, 0.0, 31.611]], "sites_fractional": [["Ge", 0.0282, 0.0169, 0.4477], ["Ge", 0.2312, 0.2462, 0.4517], ["Ge", 0.0243, 0.5221, 0.4496], ["Ge", 0.2322, 0.7403, 0.4454], ["Ge", 0.5322, 0.0403, 0.4553], ["Ge", 0.7392, 0.2528, 0.444], ["Ge", 0.5259, 0.5171, 0.4509], ["Ge", 0.7487, 0.7252, 0.4521], ["Ge", 0.126, 0.377, 0.4037], ["Ge", 0.382, 0.134, 0.4084], ["Ge", 0.131, 0.8814, 0.4005], ["Ge", 0.3769, 0.6219, 0.4066], ["Ge", 0.6219, 0.3815, 0.4008], ["Ge", 0.8816, 0.1302, 0.4057], ["Ge", 0.6312, 0.8803, 0.4123], ["Ge", 0.88, 0.6226, 0.4035], ["Ge", 0.0009, 0.2533, 0.3593], ["Ge", 0.2597, 0.0088, 0.3601], ["Ge", 0.0008, 0.7528, 0.3593], ["Ge", 0.2536, 0.501, 0.3599], ["Ge", 0.4978, 0.2529, 0.3592], ["Ge", 0.7527, 0.9999, 0.3626], ["Ge", 0.5032, 0.755, 0.3635], ["Ge", 0.7529, 0.5023, 0.3587], ["Ge", 0.125, 0.125, 0.3145], ["Ge", 0.375, 0.375, 0.3145], ["Ge", 0.125, 0.625, 0.3145], ["Ge", 0.375, 0.875, 0.3145], ["Ge", 0.625, 0.125, 0.3145], ["Ge", 0.875, 0.375, 0.3145], ["Ge", 0.625, 0.625, 0.3145], ["Ge", 0.875, 0.875, 0.3145], ["Ge", 0.0, 0.0, 0.2695], ["Ge", 0.25, 0.25, 0.2695], ["Ge", 0.0, 0.5, 0.2695], ["Ge", 0.25, 0.75, 0.2695], ["Ge", 0.5, 0.0, 0.2695], ["Ge", 0.75, 0.25, 0.2695], ["Ge", 0.5, 0.5, 0.2695], ["Ge", 0.75, 0.75, 0.2695], ["Ge", 0.125, 0.375, 0.2246], ["Ge", 0.375, 0.125, 0.2246], ["Ge", 0.125, 0.875, 0.2246], ["Ge", 0.375, 0.625, 0.2246], ["Ge", 0.625, 0.375, 0.2246], ["Ge", 0.875, 0.125, 0.2246], ["Ge", 0.625, 0.875, 0.2246], ["Ge", 0.875, 0.625, 0.2246], ["Ge", 0.0, 0.25, 0.1797], ["Ge", 0.25, 0.0, 0.1797], ["Ge", 0.0, 0.75, 0.1797], ["Ge", 0.25, 0.5, 0.1797], ["Ge", 0.5, 0.25, 0.1797], ["Ge", 0.75, 0.0, 0.1797], ["Ge", 0.5, 0.75, 0.1797], ["Ge", 0.75, 0.5, 0.1797], ["Ge", 0.125, 0.125, 0.1348], ["Ge", 0.375, 0.375, 0.1348], ["Ge", 0.125, 0.625, 0.1348], ["Ge", 0.375, 0.875, 0.1348], ["Ge", 0.625, 0.125, 0.1348], ["Ge", 0.875, 0.375, 0.1348], ["Ge", 0.625, 0.625, 0.1348], ["Ge", 0.875, 0.875, 0.1348], ["Ge", 0.0025, 0.9995, 0.0877], ["Ge", 0.2501, 0.2533, 0.0882], ["Ge", 0.9951, 0.506, 0.0889], ["Ge", 0.2489, 0.7531, 0.0898], ["Ge", 0.501, 0.9944, 0.0911], ["Ge", 0.7574, 0.2508, 0.0878], ["Ge", 0.4991, 0.5024, 0.0877], ["Ge", 0.7486, 0.7496, 0.0871], ["Ge", 0.1185, 0.3815, 0.0447], ["Ge", 0.383, 0.1222, 0.0477], ["Ge", 0.1387, 0.8857, 0.0428], ["Ge", 0.3636, 0.6252, 0.0442], ["Ge", 0.6381, 0.3865, 0.0443], ["Ge", 0.8823, 0.1234, 0.0403], ["Ge", 0.6102, 0.8653, 0.0432], ["Ge", 0.8832, 0.6376, 0.0407], ["Ge", 0.0351, 0.235, 0.9966], ["Ge", 0.2581, 0.0213, 0.9959], ["Ge", 0.0304, 0.7533, 0.9963], ["Ge", 0.2216, 0.5204, 0.9979], ["Ge", 0.5355, 0.226, 0.0099], ["Ge", 0.7259, 0.0082, 0.0041], ["Ge", 0.4553, 0.7651, 0.995], ["Ge", 0.7701, 0.5026, 0.9948], ["O", 0.826, 0.1081, 0.616], ["O", 0.6989, 0.3775, 0.6988], ["O", 0.8576, 0.4955, 0.7477], ["O", 0.2314, 0.338, 0.4958], ["Mg", 0.9886, 0.6796, 0.52], ["Mg", 0.6641, 0.4702, 0.6417], ["Mg", 0.3253, 0.4323, 0.5333], ["O", 0.2639, 0.0492, 0.9379], ["O", 0.139, 0.1218, 0.469], ["O", 0.3967, 0.1582, 0.807], ["O", 0.8048, 0.2595, 0.9028], ["Ti", 0.4955, 0.5899, 0.9009], ["O", 0.4601, 0.0894, 0.607], ["Ti", 0.15, 0.7903, 0.8509], ["O", 0.8248, 0.8794, 0.6912], ["O", 0.0382, 0.223, 0.6362], ["O", 0.0499, 0.2678, 0.9392], ["O", 0.4407, 0.8392, 0.6502], ["Ti", 0.2989, 0.7391, 0.5468], ["O", 0.3597, 0.878, 0.974], ["O", 0.0037, 0.018, 0.6858], ["O", 0.6182, 0.6784, 0.8746], ["Ti", 0.5151, 0.2478, 0.5954], ["O", 0.361, 0.2873, 0.8892], ["Ti", 0.1742, 0.5487, 0.618], ["O", 0.9064, 0.3467, 0.5748], ["O", 0.2653, 0.4741, 0.9486], ["Ti", 0.2756, 0.8125, 0.6614], ["O", 0.823, 0.5785, 0.8313], ["O", 0.207, 0.2035, 0.6868], ["O", 0.8956, 0.7849, 0.5765], ["O", 0.821, 0.7276, 0.502], ["O", 0.4411, 0.3731, 0.5738], ["O", 0.7319, 0.5759, 0.9475], ["O", 0.6393, 0.2157, 0.5619], ["Mg", 0.8228, 0.0575, 0.6742], ["O", 0.602, 0.6755, 0.5504], ["O", 0.5296, 0.577, 0.6176], ["O", 0.2199, 0.7645, 0.7996], ["O", 0.1613, 0.1172, 0.7723], ["O", 0.3448, 0.9682, 0.7666], ["O", 0.3819, 0.6187, 0.7754], ["Ti", 0.4839, 0.4985, 0.7706], ["Ti", 0.4744, 0.0119, 0.66], ["Ti", 0.2594, 0.0622, 0.8123], ["O", 0.5647, 0.4449, 0.9015], ["O", 0.6633, 0.8008, 0.612], ["Ti", 0.9119, 0.8725, 0.794], ["O", 0.4458, 0.1251, 0.7038], ["Ti", 0.5551, 0.2852, 0.7071], ["Ti", 0.934, 0.5686, 0.6654], ["O", 0.2476, 0.0037, 0.5494], ["O", 0.679, 0.4414, 0.5727], ["Ti", 0.8505, 0.3537, 0.7184], ["O", 0.0913, 0.8357, 0.6461], ["O", 0.6527, 0.9968, 0.7616], ["O", 0.0091, 0.6807, 0.7022], ["Ti", 0.1005, 0.3135, 0.6818], ["Ti", 0.3202, 0.9105, 0.9111], ["Mg", 0.067, 0.3754, 0.5382], ["O", 0.881, 0.0171, 0.7834], ["Ti", 0.0354, 0.8412, 0.5911], ["Ti", 0.5128, 0.2949, 0.9108], ["O", 0.8397, 0.7483, 0.8948], ["O", 0.2273, 0.7823, 0.9063], ["O", 0.1062, 0.657, 0.4647], ["O", 0.9913, 0.8452, 0.9532], ["Ti", 0.979, 0.8668, 0.6945], ["O", 0.2675, 0.6906, 0.6203], ["O", 0.4768, 0.6727, 0.9505], ["Ti", 0.1057, 0.2848, 0.7931], ["Mg", 0.4976, 0.0747, 0.7638], ["O", 0.2555, 0.7521, 0.7141], ["O", 0.6236, 0.0009, 0.6715], ["O", 0.867, 0.3887, 0.9767], ["O", 0.4968, 0.4613, 0.5017], ["O", 0.6252, 0.5691, 0.7699], ["Ti", 0.9467, 0.1882, 0.5894], ["O", 0.7967, 0.7684, 0.7732], ["O", 0.8233, 0.186, 0.7219], ["O", 0.7889, 0.5893, 0.6548], ["O", 0.0361, 0.3131, 0.7386], ["O", 0.9907, 0.5014, 0.5034], ["O", 0.037, 0.0064, 0.5864], ["O", 0.6085, 0.2189, 0.7551], ["Ti", 0.7812, 0.609, 0.8922], ["Ti", 0.5832, 0.8419, 0.8608], ["Ti", 0.5247, 0.7387, 0.6074], ["O", 0.0302, 0.8463, 0.7535], ["Ti", 0.3492, 0.2987, 0.8309], ["O", 0.4208, 0.8241, 0.5691], ["O", 0.0817, 0.2047, 0.55], ["Ti", 0.5482, 0.5215, 0.5586], ["O", 0.563, 0.2992, 0.6456], ["Ti", 0.3991, 0.8002, 0.7679], ["O", 0.1255, 0.6393, 0.975], ["O", 0.1998, 0.195, 0.8454], ["Ti", 0.1195, 0.7023, 0.7475], ["O", 0.4675, 0.0353, 0.503], ["O", 0.3621, 0.5884, 0.8723], ["O", 0.1651, 0.1523, 0.9989], ["O", 0.0041, 0.3475, 0.8263], ["O", 0.0036, 0.849, 0.8421], ["Mg", 0.6665, 0.8714, 0.7185], ["O", 0.471, 0.2904, 0.9654], ["O", 0.9328, 0.4011, 0.6726], ["O", 0.4717, 0.8947, 0.8971], ["O", 0.4663, 0.4016, 0.8162], ["O", 0.17, 0.4539, 0.6645], ["Ti", 0.7449, 0.1202, 0.876], ["O", 0.8456, 0.1667, 0.5372], ["Ti", 0.8693, 0.8977, 0.919], ["O", 0.2444, 0.9485, 0.8557], ["O", 0.6948, 0.9199, 0.539], ["O", 0.3635, 0.6006, 0.5447], ["O", 0.9135, 0.4982, 0.8968], ["Mg", 0.4136, 0.9916, 0.5556], ["O", 0.2356, 0.3882, 0.8022], ["Ti", 0.7736, 0.3117, 0.5423], ["O", 0.2983, 0.792, 0.4915], ["O", 0.7773, 0.349, 0.4861], ["O", 0.0142, 0.9549, 0.4984], ["Mg", 0.2069, 0.2065, 0.9119], ["O", 0.6994, 0.9482, 0.8638], ["O", 0.6333, 0.1232, 0.9856], ["Mg", 0.2173, 0.6077, 0.9134], ["O", 0.0921, 0.5808, 0.779], ["O", 0.5939, 0.1696, 0.8928], ["Ti", 0.7487, 0.1186, 0.7698], ["Mg", 0.9931, 0.5208, 0.8365], ["O", 0.8862, 0.0403, 0.897], ["O", 0.4615, 0.4022, 0.7241], ["O", 0.1241, 0.6252, 0.8601], ["Mg", 0.2716, 0.0786, 0.7209], ["O", 0.6307, 0.6273, 0.4614], ["O", 0.6499, 0.1411, 0.4657], ["Ti", 0.1145, 0.056, 0.5327], ["Ti", 0.7766, 0.6053, 0.7781], ["Mg", 0.2528, 0.5738, 0.8169], ["O", 0.1248, 0.7567, 0.5535], ["O", 0.2736, 0.9776, 0.6671], ["Ti", 0.9119, 0.3535, 0.922], ["O", 0.7539, 0.1756, 0.8239], ["O", 0.4952, 0.8306, 0.8139], ["O", 0.5076, 0.8074, 0.7305], ["O", 0.1846, 0.4605, 0.5719], ["Ti", 0.735, 0.7832, 0.5557], ["Mg", 0.1286, 0.0714, 0.6468], ["O", 0.7585, 0.9236, 0.959], ["O", 0.0217, 0.5985, 0.6174], ["Mg", 0.7307, 0.0667, 0.5653]]}, "structure_after_r2scan": {"lattice_angstrom": [[11.361, 0.0, 0.0], [0.0, 11.361, 0.0], [0.0, 0.0, 31.611]], "sites_fractional": [["Ge", 0.0229, 0.0084, 0.4479], ["Ge", 0.2224, 0.2374, 0.4503], ["Ge", 0.0193, 0.5152, 0.4484], ["Ge", 0.2276, 0.7319, 0.4458], ["Ge", 0.5281, 0.0287, 0.4519], ["Ge", 0.7325, 0.2408, 0.4445], ["Ge", 0.5212, 0.5111, 0.4488], ["Ge", 0.7409, 0.7187, 0.4503], ["Ge", 0.1228, 0.3716, 0.4028], ["Ge", 0.3789, 0.1291, 0.4085], ["Ge", 0.1305, 0.8769, 0.4015], ["Ge", 0.3724, 0.6173, 0.4062], ["Ge", 0.6227, 0.3757, 0.401], ["Ge", 0.8775, 0.1232, 0.4064], ["Ge", 0.6307, 0.8754, 0.4102], ["Ge", 0.8767, 0.6184, 0.4033], ["Ge", 0.996, 0.2485, 0.3589], ["Ge", 0.2565, 0.0062, 0.3597], ["Ge", 0.9992, 0.7499, 0.3592], ["Ge", 0.2504, 0.4977, 0.359], ["Ge", 0.4951, 0.2499, 0.3589], ["Ge", 0.7504, 0.9969, 0.3611], ["Ge", 0.5007, 0.7512, 0.3625], ["Ge", 0.7505, 0.4993, 0.3579], ["Ge", 0.125, 0.125, 0.3145], ["Ge", 0.375, 0.375, 0.3145], ["Ge", 0.125, 0.625, 0.3145], ["Ge", 0.375, 0.875, 0.3145], ["Ge", 0.625, 0.125, 0.3145], ["Ge", 0.875, 0.375, 0.3145], ["Ge", 0.625, 0.625, 0.3145], ["Ge", 0.875, 0.875, 0.3145], ["Ge", 0.0, 0.0, 0.2695], ["Ge", 0.25, 0.25, 0.2695], ["Ge", 0.0, 0.5, 0.2695], ["Ge", 0.25, 0.75, 0.2695], ["Ge", 0.5, 0.0, 0.2695], ["Ge", 0.75, 0.25, 0.2695], ["Ge", 0.5, 0.5, 0.2695], ["Ge", 0.75, 0.75, 0.2695], ["Ge", 0.125, 0.375, 0.2246], ["Ge", 0.375, 0.125, 0.2246], ["Ge", 0.125, 0.875, 0.2246], ["Ge", 0.375, 0.625, 0.2246], ["Ge", 0.625, 0.375, 0.2246], ["Ge", 0.875, 0.125, 0.2246], ["Ge", 0.625, 0.875, 0.2246], ["Ge", 0.875, 0.625, 0.2246], ["Ge", 0.0, 0.25, 0.1797], ["Ge", 0.25, 0.0, 0.1797], ["Ge", 0.0, 0.75, 0.1797], ["Ge", 0.25, 0.5, 0.1797], ["Ge", 0.5, 0.25, 0.1797], ["Ge", 0.75, 0.0, 0.1797], ["Ge", 0.5, 0.75, 0.1797], ["Ge", 0.75, 0.5, 0.1797], ["Ge", 0.125, 0.125, 0.1348], ["Ge", 0.375, 0.375, 0.1348], ["Ge", 0.125, 0.625, 0.1348], ["Ge", 0.375, 0.875, 0.1348], ["Ge", 0.625, 0.125, 0.1348], ["Ge", 0.875, 0.375, 0.1348], ["Ge", 0.625, 0.625, 0.1348], ["Ge", 0.875, 0.875, 0.1348], ["Ge", 0.0014, 0.9993, 0.0883], ["Ge", 0.2502, 0.2511, 0.0891], ["Ge", 0.9965, 0.5036, 0.0892], ["Ge", 0.2491, 0.7521, 0.0911], ["Ge", 0.5012, 0.9927, 0.0916], ["Ge", 0.7565, 0.2505, 0.0885], ["Ge", 0.5002, 0.5014, 0.089], ["Ge", 0.7485, 0.7477, 0.0875], ["Ge", 0.1209, 0.3785, 0.0451], ["Ge", 0.3789, 0.1176, 0.0484], ["Ge", 0.1359, 0.8806, 0.0443], ["Ge", 0.3649, 0.6237, 0.0464], ["Ge", 0.6337, 0.3823, 0.0448], ["Ge", 0.8797, 0.1232, 0.0411], ["Ge", 0.6095, 0.8627, 0.0433], ["Ge", 0.8808, 0.6313, 0.0408], ["Ge", 0.0328, 0.2316, 0.9985], ["Ge", 0.2535, 0.0129, 0.9978], ["Ge", 0.031, 0.7446, 0.9987], ["Ge", 0.2266, 0.5174, 0.0005], ["Ge", 0.5314, 0.221, 0.0116], ["Ge", 0.724, 0.0079, 0.0063], ["Ge", 0.4532, 0.7607, 0.9966], ["Ge", 0.7697, 0.4909, 0.9968], ["O", 0.8236, 0.0914, 0.6221], ["O", 0.6908, 0.3615, 0.696], ["O", 0.8463, 0.471, 0.7539], ["O", 0.2172, 0.3274, 0.4952], ["Mg", 0.9786, 0.6701, 0.5184], ["Mg", 0.655, 0.4523, 0.6393], ["Mg", 0.3168, 0.4177, 0.5313], ["O", 0.2536, 0.0389, 0.9393], ["O", 0.1257, 0.1193, 0.4698], ["O", 0.3911, 0.1371, 0.8059], ["O", 0.805, 0.2389, 0.9025], ["Ti", 0.4882, 0.5778, 0.9043], ["O", 0.4419, 0.0754, 0.6045], ["Ti", 0.1433, 0.7726, 0.8525], ["O", 0.8352, 0.8878, 0.6911], ["O", 0.0171, 0.1906, 0.646], ["O", 0.0491, 0.2592, 0.9404], ["O", 0.4308, 0.8031, 0.6518], ["Ti", 0.2916, 0.7196, 0.5483], ["O", 0.3524, 0.8691, 0.9755], ["O", 0.0448, 0.9907, 0.6935], ["O", 0.6105, 0.6658, 0.8768], ["Ti", 0.5021, 0.2315, 0.595], ["O", 0.3543, 0.2734, 0.8902], ["Ti", 0.1677, 0.5221, 0.6179], ["O", 0.8897, 0.3324, 0.5789], ["O", 0.2764, 0.4731, 0.9516], ["Ti", 0.2724, 0.7834, 0.661], ["O", 0.8147, 0.5695, 0.8341], ["O", 0.2085, 0.1744, 0.6856], ["O", 0.8882, 0.7649, 0.5757], ["O", 0.8106, 0.7203, 0.5011], ["O", 0.431, 0.3526, 0.5703], ["O", 0.726, 0.5633, 0.9497], ["O", 0.6306, 0.1928, 0.5645], ["Mg", 0.887, 0.0711, 0.6787], ["O", 0.5921, 0.6597, 0.5493], ["O", 0.5203, 0.5563, 0.6167], ["O", 0.211, 0.7446, 0.8009], ["O", 0.1424, 0.0922, 0.7768], ["O", 0.3282, 0.9492, 0.7638], ["O", 0.3732, 0.5982, 0.7764], ["Ti", 0.4758, 0.4777, 0.7718], ["Ti", 0.4511, 0.9973, 0.6577], ["Ti", 0.2542, 0.0403, 0.8121], ["O", 0.5587, 0.4331, 0.9043], ["O", 0.6603, 0.7691, 0.6138], ["Ti", 0.9053, 0.8525, 0.7943], ["O", 0.448, 0.1177, 0.6993], ["Ti", 0.5409, 0.2659, 0.705], ["Ti", 0.9293, 0.5487, 0.6662], ["O", 0.2437, 0.0082, 0.5468], ["O", 0.6674, 0.4229, 0.5716], ["Ti", 0.8322, 0.3407, 0.7193], ["O", 0.0793, 0.8083, 0.6455], ["O", 0.6407, 0.9823, 0.7577], ["O", 0.0018, 0.6618, 0.7042], ["Ti", 0.1041, 0.2889, 0.6857], ["Ti", 0.3095, 0.8983, 0.9132], ["Mg", 0.0612, 0.3617, 0.535], ["O", 0.8691, 0.9959, 0.7833], ["Ti", 0.0272, 0.8238, 0.5909], ["Ti", 0.5051, 0.2832, 0.9126], ["O", 0.8305, 0.7383, 0.8987], ["O", 0.2174, 0.7696, 0.9085], ["O", 0.0984, 0.6509, 0.4638], ["O", 0.9938, 0.837, 0.9552], ["Ti", 0.9818, 0.8426, 0.6955], ["O", 0.2563, 0.6651, 0.6199], ["O", 0.4752, 0.6665, 0.9528], ["Ti", 0.1047, 0.2655, 0.7984], ["Mg", 0.4824, 0.0585, 0.7589], ["O", 0.2496, 0.7316, 0.7155], ["O", 0.5959, 0.9638, 0.6648], ["O", 0.8609, 0.3737, 0.9772], ["O", 0.4904, 0.4513, 0.4993], ["O", 0.6156, 0.5519, 0.7724], ["Ti", 0.9351, 0.1795, 0.5926], ["O", 0.7959, 0.747, 0.7721], ["O", 0.8317, 0.1752, 0.726], ["O", 0.7831, 0.5665, 0.6559], ["O", 0.0592, 0.2961, 0.7422], ["O", 0.9849, 0.4916, 0.5024], ["O", 0.0389, 0.9886, 0.5883], ["O", 0.6062, 0.2046, 0.7521], ["Ti", 0.7715, 0.5983, 0.8948], ["Ti", 0.5684, 0.827, 0.861], ["Ti", 0.5177, 0.7168, 0.6079], ["O", 0.0267, 0.8252, 0.7552], ["Ti", 0.3487, 0.2779, 0.8317], ["O", 0.4077, 0.8094, 0.5713], ["O", 0.0721, 0.1967, 0.5556], ["Ti", 0.5375, 0.5063, 0.5561], ["O", 0.55, 0.2923, 0.6441], ["Ti", 0.392, 0.7793, 0.7666], ["O", 0.1243, 0.6298, 0.9773], ["O", 0.1976, 0.1758, 0.8461], ["Ti", 0.1153, 0.6802, 0.7502], ["O", 0.4633, 0.996, 0.4981], ["O", 0.3576, 0.5784, 0.8741], ["O", 0.1526, 0.1363, 0.003], ["O", 0.0022, 0.3317, 0.8308], ["O", 0.9966, 0.8267, 0.8425], ["Mg", 0.6608, 0.8656, 0.7113], ["O", 0.4609, 0.2773, 0.9665], ["O", 0.9341, 0.3863, 0.6783], ["O", 0.4602, 0.8803, 0.8984], ["O", 0.4663, 0.3802, 0.8175], ["O", 0.1722, 0.4256, 0.6636], ["Ti", 0.7345, 0.1024, 0.8758], ["O", 0.8383, 0.1452, 0.5432], ["Ti", 0.8682, 0.885, 0.9226], ["O", 0.2374, 0.9319, 0.8568], ["O", 0.6833, 0.9057, 0.5448], ["O", 0.361, 0.5818, 0.5464], ["O", 0.9033, 0.4837, 0.8985], ["Mg", 0.4082, 0.9737, 0.552], ["O", 0.2345, 0.3718, 0.8062], ["Ti", 0.7606, 0.2918, 0.5446], ["O", 0.2909, 0.7739, 0.494], ["O", 0.7746, 0.3276, 0.489], ["O", 0.0086, 0.9472, 0.499], ["Mg", 0.2, 0.1911, 0.9111], ["O", 0.6777, 0.9382, 0.8614], ["O", 0.6312, 0.1214, 0.987], ["Mg", 0.2126, 0.5967, 0.9158], ["O", 0.0852, 0.5598, 0.7816], ["O", 0.5879, 0.1586, 0.8946], ["Ti", 0.7384, 0.1005, 0.7696], ["Mg", 0.9846, 0.5053, 0.8389], ["O", 0.8763, 0.0171, 0.8929], ["O", 0.4516, 0.3844, 0.725], ["O", 0.1183, 0.6077, 0.8625], ["Mg", 0.2053, 0.029, 0.7219], ["O", 0.6199, 0.6258, 0.4603], ["O", 0.6353, 0.1369, 0.4664], ["Ti", 0.1054, 0.0503, 0.5335], ["Ti", 0.767, 0.5875, 0.7808], ["Mg", 0.2478, 0.5551, 0.8197], ["O", 0.1173, 0.7416, 0.5537], ["O", 0.2703, 0.9506, 0.6641], ["Ti", 0.9067, 0.3378, 0.9227], ["O", 0.7383, 0.1579, 0.8233], ["O", 0.4788, 0.8141, 0.8147], ["O", 0.5049, 0.7894, 0.7316], ["O", 0.1769, 0.4416, 0.5704], ["Ti", 0.7263, 0.766, 0.556], ["Mg", 0.1364, 0.055, 0.6417], ["O", 0.7572, 0.9244, 0.9604], ["O", 0.015, 0.571, 0.618], ["Mg", 0.7238, 0.0468, 0.5744]]}, "definitions": "The barrier for holes is the channel's valence edge less the insulator's, and that for electrons is the insulator's conduction edge less the channel's. By our own rule, the glass's valence edge passes over one filled level for every 20 anions, which in oxides usually puts it 0.2 to 0.7 eV under the highest, and with nitrogen can put it further. Its conduction edge passes over up to as many empty levels that are spread over fewer than ten atoms.", "run_times": ["r²SCAN and HSE06 on the channel's crystal in our DFT code (8 atoms): 44 s on 16 vCPUs (Intel Xeon).", "melt, quench and vibrations of the glass with PET-MAD, 6 runs (108 atoms): 1,388 to 2,891 s each on 4 vCPUs (AMD EPYC, Intel Xeon).", "r²SCAN relaxation of the glass in our DFT code, 6 runs (108 atoms): 123 to 564 s each on 16 vCPUs (AMD EPYC).", "levels of the glass in our DFT code, once with HSE06 and twice with dielectric-dependent PBE0, 6 runs (108 atoms): 455 to 733 s each on 16 vCPUs (AMD EPYC, Intel Xeon).", "melt and quench of the insulator on the channel with PET-MAD, 10 runs (239 atoms): 618 to 2,309 s each on 16 vCPUs (AMD EPYC, Intel Xeon).", "r²SCAN relaxation of the stack in our DFT code, 10 runs (239 atoms): 233 to 560 s each on 16 vCPUs (AMD EPYC, Intel Xeon)."]}